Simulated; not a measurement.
{"formula": "CrPd9Sn2", "space_group": "P4/mmm", "property": "altermagnetism and spin splitting", "method": {"name": "r²SCAN", "program": "dft", "known_error": "Its classing of a given order agreed with a second analysis for all 137 antiferromagnets in our tests, so it is as sure as the calculated order and structure."}, "notes": ["In the calculated order, spins are opposed in all of the Cr–Cr pairs at 3.98 Å and in none at 5.63 Å. The real crystal's pattern can be another.", "The values leave out spin–orbit coupling.", "The remaining notes are on the crystal's structure and ground state.", "r²SCAN puts the magnetic metals Cr, Fe and Co too low in energy beside many of their compounds, so one that has been made can seem unstable, most of all where that element is among its competing phases.", "r²SCAN can give a metal moments that are too large, or that the real one lacks, and can choose the wrong order."], "structure": {"cell": {"a": 3.982, "c": 11.818}, "sites": [["Cr", "1a", 0, 0, 0], ["Pd", "1c", 0.5, 0.5, 0], ["Pd", "2e", 0, 0.5, 0.5], ["Pd", "2h", 0.5, 0.5, 0.3307], ["Pd", "4i", 0, 0.5, 0.1614], ["Sn", "2g", 0, 0, 0.3296]], "relaxed_in": "r²SCAN", "starting_structure": "a calculated one from the Alexandria database"}, "values": {"is_altermagnet": false, "largest_spin_moment_within_a_sphere_μB": 3.39}, "ground_state": {"method": "r²SCAN", "program": "dft", "energy_above_hull_meV_per_atom": 20, "magnetic_order": "antiferromagnetic"}, "notes_on_the_results": {"notes": ["It isn't an altermagnet, since a translation takes one spin's atoms to the other's, which makes the two spins' bands the same at every k-point. None of the orders that were searched is one."]}}